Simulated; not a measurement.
{"formula": "KGdTe4", "space_group": "P4/nbm", "property": "Mössbauer parameters", "of": {"nucleus": "155Gd"}, "method": {"name": "r²SCAN+rVV10", "program": "dft", "known_error": "In our tests its isomer shifts missed 17 measured ones by 0.02 mm/s on average, of a range of 0.7."}, "notes": ["The parameters are for atoms at rest. Velocities are for the γ ray of 86.5 keV. The coupling is eQVzz, for the ground level's tabulated quadrupole moment Q of +1270 mb (Stone, IAEA, INDC(NDS)-0833, 2021).", "The isomer shift is against a source in SmPd₃, from the density at the nucleus by a straight line that is fitted to the measured shifts of 17 sites. Thirteen of those sites are in closely related silicides, and none is in an oxide. In our tests on three metals, Vzz was 0.4 to 1.6 times the measured one.", "Spin–orbit coupling is left out, which can move the gradients at and beside Gd and Te. In our tests it moved some heavy elements' by next to nothing, and Bi's in Bi₂Se₃ by over half.", "The gradients are those of the magnetic state, whose order, uneven filling of the orbitals or slight distortion can give a site a gradient or an asymmetry that the structure's symmetry forbids.", "The remaining notes are on the crystal's structure and ground state.", "r²SCAN+rVV10 can choose the wrong magnetic order, or give one to a crystal that really has none."], "caution": "The crystal's structure or ground state is in some doubt; see the notes after the results.", "values": {"sites": {"Gd": {"isomer_shift_mm_per_s": 0.61, "quadrupole_coupling_mm_per_s": 1.45, "Vzz_1e21_V_per_m2": 3.29, "asymmetry": 0.0, "Vzz_axis": "along c"}}}, "structure": {"origin_choice": 2, "cell": {"a": 6.85, "c": 8.642}, "sites": [["K", "2a", 0.25, 0.25, 0], ["Gd", "2b", 0.25, 0.25, 0.5], ["Te", "8m", 0.1056, 0.8944, 0.7147]], "relaxed_in": "r²SCAN+rVV10", "starting_structure": "a measured one from the Crystallography Open Database"}, "ground_state": {"method": "r²SCAN+rVV10", "program": "dft", "energy_above_hull_meV_per_atom": 0, "magnetic_order": "antiferromagnetic"}, "notes_on_the_results": {"notes": ["No hyperfine field is given, since in our tests at Eu and Gd its contact part was 3 to 8 times the whole measured field.", "The remaining notes are on the crystal's structure and ground state.", "In r²SCAN+rVV10, a gap as narrow as this crystal's is often half the real one, or less."]}, "run_times": {"this_property": ["r²SCAN+rVV10 single point with electric field gradients (24 atoms, 4×4×4 k-mesh, spin-polarised): 66 s on 16 vCPUs (AMD EPYC)."]}}